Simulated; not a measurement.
{"material": "amorphous Ga₀.₆Ta₀.₄O₁.₉ on Si", "family": "amorphous insulators on silicon, germanium and other cubic channels", "design": {"channel": "Si", "host": "Ga", "guest": "Ta", "share": 0.4, "nitrogen": 0}, "what": "one periodic stack of amorphous Ga₀.₆Ta₀.₄O₁.₉ and Si(001), with two interfaces", "formula": "Ga24Ta16O92Si88", "method": "A stack is periodic, with two abrupt interfaces on Si(001), and has no native oxide, interlayer, hydrogen or fixed charge. The insulator has just enough extra anions to take the electrons of the faces' cut bonds. The insulator was melted and quenched between the faces by the learned potential PET-MAD, with every mass set to 25 u, under restraints that keep the channel whole, its back bonds free of anions, the anions apart and the film unpolarised. Then r²SCAN relaxed it for up to about eight steps at one k-point, with the channel's inner planes held, and lined up the two sides by the potentials at their atoms. The insulator's edges are medians over 6 cells of the glass alone, which PET-MAD quenched and r²SCAN relaxed. They are from PBE0 with 1/ε∞ of exact exchange, in one snapshot of PET-MAD's zero-point and 300 K vibrations. The channel's edges are HSE06's at r²SCAN's lattice, with the valence edge raised as spin–orbit coupling raises r²SCAN's. The code is our DFT code, but for the channel's lattice and spin–orbit shift and the glass's ε∞, which are VASP's.", "check_against_measurements": {"summary": "This method failed its check, against internal photoemission from one group on 12 channels and photoemission from seven groups on silicon. Between channels, a change in the insulator's conduction edge over the channel's valence edge was 0.68 eV off (root mean square), where 0.5 was allowed and predicting no change gives 0.70. A change of insulator was 0.69 eV off for electrons, against 0.64, and 0.87 for holes, against 0.92. Without silica, both were about twice as far off as predicting no change. Against internal photoemission, the conduction edges of insulators other than silica lay 0.5 eV too low on silicon, on average, and 0.5 eV too high on germanium. Barriers for holes were 0.7 eV too high on average, and Al₂O₃'s and HfO₂'s on silicon 0.9 to 2.3 eV too high. Nine of the alloy channels weren't compared, SiGe among them. The channel's gap, which the barrier for electrons subtracts, is unchecked, as are the density, the permittivity and the bonds.", "properties": {}}, "caveats": ["The potential feels no long-range field, and it sets where the ions near the interface end up, and so the interface's dipole. Melting eight pairs again in r²SCAN moved their mean barriers by up to 0.7 eV, and the standard errors leave that out.", "A stack has a gap if r²SCAN gives it over 0.3 eV at its one k-point. The others are averaged in, and the mean is unsound if they are the majority.", "By our own rule, a cell is partly crystallised if its cations' strongest Bragg peak is over half a perfect crystal's. Glassy ones have 0.15 to 0.4 of it, and some lie between.", "The hybrid's gaps of these glasses can miss those of real films by about 2 eV either way. Silica's is 9.9 eV against a measured 8.9 (Afanas'ev and Stesmans, 2000)."], "this_stack": {"electron_barrier_ev": 0.446, "hole_barrier_ev": 4.328, "r2scan_gap_at_one_k_point_ev": 0.578}, "mean_of_all_stacks": {"electron_barrier_ev": 0.571, "hole_barrier_ev": 4.204, "percent_with_a_gap": 50.0}, "partly_crystallised": false, "strongest_bragg_peak_of_the_cations": 0.225, "mean_atom_of_the_channel_faces": {"bonds_to_insulator_anions": 2.0, "bonds_to_insulator_cations": 0.0, "bonds_along_the_face": 0.0, "share_with_under_four_bonds": 0.0}, "largest_force_left_ev_angstrom": 0.039, "quench_ps": 14.4, "structure_from_learned_potential": {"lattice_angstrom": [[10.88, 0.0, 0.0], [0.0, 10.88, 0.0], [0.0, 0.0, 32.139]], "sites_fractional": [["Si", 0.0041, 0.0213, 0.4217], ["Si", 0.2164, 0.2164, 0.4232], ["Si", 0.9808, 0.4896, 0.4305], ["Si", 0.2706, 0.7733, 0.4231], ["Si", 0.4698, 0.9871, 0.4258], ["Si", 0.7772, 0.2764, 0.4269], ["Si", 0.5045, 0.5191, 0.4223], ["Si", 0.7131, 0.7191, 0.4251], ["Si", 0.1214, 0.3791, 0.3853], ["Si", 0.3661, 0.1205, 0.3803], ["Si", 0.1195, 0.8758, 0.3825], ["Si", 0.3733, 0.6318, 0.3791], ["Si", 0.6233, 0.3739, 0.3843], ["Si", 0.8728, 0.1358, 0.3798], ["Si", 0.6191, 0.8776, 0.3847], ["Si", 0.8709, 0.6237, 0.3846], ["Si", 0.0026, 0.2554, 0.3387], ["Si", 0.2446, 0.9961, 0.3379], ["Si", 0.9964, 0.7482, 0.3405], ["Si", 0.248, 0.4992, 0.3402], ["Si", 0.4983, 0.2492, 0.3405], ["Si", 0.7482, 0.0004, 0.3407], ["Si", 0.5026, 0.7535, 0.3383], ["Si", 0.7478, 0.4982, 0.3401], ["Si", 0.125, 0.125, 0.2962], ["Si", 0.375, 0.375, 0.2962], ["Si", 0.125, 0.625, 0.2962], ["Si", 0.375, 0.875, 0.2962], ["Si", 0.625, 0.125, 0.2962], ["Si", 0.875, 0.375, 0.2962], ["Si", 0.625, 0.625, 0.2962], ["Si", 0.875, 0.875, 0.2962], ["Si", 0.0, 0.0, 0.2539], ["Si", 0.25, 0.25, 0.2539], ["Si", 0.0, 0.5, 0.2539], ["Si", 0.25, 0.75, 0.2539], ["Si", 0.5, 0.0, 0.2539], ["Si", 0.75, 0.25, 0.2539], ["Si", 0.5, 0.5, 0.2539], ["Si", 0.75, 0.75, 0.2539], ["Si", 0.125, 0.375, 0.2116], ["Si", 0.375, 0.125, 0.2116], ["Si", 0.125, 0.875, 0.2116], ["Si", 0.375, 0.625, 0.2116], ["Si", 0.625, 0.375, 0.2116], ["Si", 0.875, 0.125, 0.2116], ["Si", 0.625, 0.875, 0.2116], ["Si", 0.875, 0.625, 0.2116], ["Si", 0.0, 0.25, 0.1693], ["Si", 0.25, 0.0, 0.1693], ["Si", 0.0, 0.75, 0.1693], ["Si", 0.25, 0.5, 0.1693], ["Si", 0.5, 0.25, 0.1693], ["Si", 0.75, 0.0, 0.1693], ["Si", 0.5, 0.75, 0.1693], ["Si", 0.75, 0.5, 0.1693], ["Si", 0.125, 0.125, 0.1269], ["Si", 0.375, 0.375, 0.1269], ["Si", 0.125, 0.625, 0.1269], ["Si", 0.375, 0.875, 0.1269], ["Si", 0.625, 0.125, 0.1269], ["Si", 0.875, 0.375, 0.1269], ["Si", 0.625, 0.625, 0.1269], ["Si", 0.875, 0.875, 0.1269], ["Si", 0.0021, 0.9945, 0.0855], ["Si", 0.2552, 0.2481, 0.0837], ["Si", 0.0009, 0.4976, 0.0837], ["Si", 0.255, 0.7479, 0.0842], ["Si", 0.5039, 0.9948, 0.0837], ["Si", 0.7529, 0.2498, 0.0848], ["Si", 0.5025, 0.4951, 0.0838], ["Si", 0.7569, 0.7475, 0.084], ["Si", 0.1278, 0.3721, 0.0418], ["Si", 0.3794, 0.1192, 0.0409], ["Si", 0.127, 0.8715, 0.0428], ["Si", 0.3839, 0.6247, 0.0414], ["Si", 0.6307, 0.372, 0.0406], ["Si", 0.8789, 0.1211, 0.0448], ["Si", 0.6369, 0.8735, 0.0415], ["Si", 0.8819, 0.6249, 0.0397], ["Si", 0.0238, 0.2183, 0.0028], ["Si", 0.2323, 0.0121, 0.0006], ["Si", 0.0289, 0.7308, 0.9971], ["Si", 0.2342, 0.5201, 0.0019], ["Si", 0.5309, 0.2189, 0.0005], ["Si", 0.7452, 0.0181, 0.9993], ["Si", 0.5357, 0.7272, 0.0006], ["Si", 0.7395, 0.5156, 0.9984], ["O", 0.029, 0.5492, 0.4741], ["O", 0.8303, 0.4411, 0.8686], ["O", 0.2736, 0.2606, 0.4684], ["Ga", 0.0804, 0.9087, 0.5594], ["O", 0.9351, 0.4814, 0.7837], ["O", 0.9579, 0.0236, 0.5739], ["O", 0.4302, 0.2921, 0.7861], ["O", 0.0834, 0.2064, 0.7539], ["Ta", 0.4435, 0.9784, 0.8432], ["O", 0.4278, 0.4677, 0.4621], ["O", 0.9074, 0.5233, 0.6314], ["O", 0.8876, 0.2742, 0.6413], ["Ga", 0.2816, 0.6553, 0.8408], ["O", 0.8128, 0.9761, 0.9574], ["Ta", 0.9399, 0.1131, 0.6308], ["O", 0.2182, 0.6988, 0.4625], ["O", 0.719, 0.2859, 0.7945], ["O", 0.1339, 0.625, 0.9887], ["O", 0.4901, 0.4978, 0.6244], ["O", 0.2151, 0.2439, 0.8995], ["O", 0.2996, 0.822, 0.6882], ["O", 0.9795, 0.2273, 0.8744], ["O", 0.3681, 0.8801, 0.4381], ["O", 0.7335, 0.8571, 0.7192], ["O", 0.3105, 0.2697, 0.5583], ["Ta", 0.1999, 0.7764, 0.743], ["O", 0.7356, 0.2454, 0.9109], ["Ga", 0.4117, 0.7815, 0.5488], ["O", 0.1311, 0.1196, 0.9901], ["O", 0.8908, 0.7618, 0.6433], ["O", 0.3117, 0.1484, 0.7232], ["Ga", 0.8009, 0.4292, 0.8143], ["O", 0.2815, 0.459, 0.9573], ["O", 0.5249, 0.5884, 0.9005], ["O", 0.5068, 0.8713, 0.5158], ["O", 0.24, 0.5031, 0.861], ["O", 0.8623, 0.304, 0.7257], ["O", 0.8551, 0.887, 0.8712], ["Ta", 0.0179, 0.6579, 0.6211], ["Ga", 0.221, 0.8948, 0.9104], ["O", 0.5639, 0.672, 0.5563], ["Ga", 0.6464, 0.7857, 0.5212], ["O", 0.6581, 0.0963, 0.5487], ["O", 0.5246, 0.4665, 0.7317], ["Ga", 0.7826, 0.1808, 0.7535], ["O", 0.2859, 0.743, 0.893], ["O", 0.8779, 0.3833, 0.4397], ["O", 0.9954, 0.7849, 0.9517], ["Ta", 0.1476, 0.6314, 0.5134], ["O", 0.5024, 0.8362, 0.8644], ["Ga", 0.4108, 0.0966, 0.681], ["O", 0.6472, 0.5065, 0.806], ["O", 0.1162, 0.8334, 0.6108], ["Ta", 0.1058, 0.1213, 0.862], ["O", 0.6036, 0.7184, 0.659], ["Ga", 0.5408, 0.5293, 0.8501], ["O", 0.7371, 0.2131, 0.469], ["O", 0.9558, 0.2582, 0.9604], ["Ta", 0.2517, 0.1367, 0.5875], ["Ga", 0.4729, 0.7997, 0.6865], ["O", 0.513, 0.2938, 0.5135], ["O", 0.7877, 0.8575, 0.5428], ["Ta", 0.3612, 0.3601, 0.5044], ["O", 0.1965, 0.4048, 0.7581], ["Ga", 0.9253, 0.911, 0.9226], ["O", 0.3232, 0.0349, 0.6328], ["Ga", 0.9172, 0.6326, 0.755], ["O", 0.225, 0.7571, 0.8005], ["Ga", 0.5337, 0.6521, 0.6113], ["O", 0.2984, 0.6203, 0.7308], ["O", 0.9188, 0.9691, 0.4588], ["Ta", 0.8532, 0.4169, 0.6742], ["Ga", 0.1964, 0.5079, 0.6984], ["O", 0.4853, 0.7941, 0.9595], ["Ga", 0.0205, 0.363, 0.7489], ["O", 0.7992, 0.4562, 0.9562], ["O", 0.4089, 0.7839, 0.6101], ["O", 0.4886, 0.2664, 0.9531], ["O", 0.1076, 0.1814, 0.6112], ["O", 0.6348, 0.6192, 0.9879], ["Ga", 0.7679, 0.736, 0.6807], ["O", 0.8818, 0.0471, 0.7653], ["O", 0.0767, 0.9884, 0.9065], ["Ta", 0.5709, 0.2422, 0.9019], ["O", 0.4909, 0.2319, 0.6611], ["O", 0.5377, 0.0983, 0.8718], ["Ga", 0.5743, 0.3671, 0.7772], ["O", 0.2842, 0.9925, 0.8657], ["O", 0.0409, 0.4478, 0.9166], ["O", 0.6071, 0.6196, 0.4389], ["O", 0.2151, 0.012, 0.5516], ["O", 0.0629, 0.6858, 0.7324], ["O", 0.5119, 0.7598, 0.7418], ["Ta", 0.6113, 0.9394, 0.749], ["Ga", 0.4502, 0.607, 0.7563], ["Ta", 0.27, 0.2496, 0.768], ["O", 0.2555, 0.7408, 0.543], ["O", 0.2832, 0.9455, 0.9593], ["O", 0.6345, 0.116, 0.987], ["O", 0.022, 0.0105, 0.8266], ["Ga", 0.2687, 0.857, 0.6326], ["O", 0.8995, 0.7625, 0.792], ["Ga", 0.03, 0.0581, 0.7359], ["O", 0.5188, 0.0691, 0.4629], ["Ta", 0.8704, 0.9154, 0.8144], ["O", 0.1506, 0.6138, 0.6535], ["O", 0.0326, 0.4441, 0.699], ["Ta", 0.202, 0.4102, 0.9074], ["Ta", 0.8836, 0.3556, 0.916], ["O", 0.217, 0.1822, 0.8195], ["O", 0.7863, 0.0389, 0.6264], ["O", 0.4248, 0.5991, 0.8139], ["O", 0.0472, 0.617, 0.565], ["Ga", 0.458, 0.7342, 0.9089], ["O", 0.3261, 0.412, 0.6822], ["O", 0.8164, 0.5951, 0.711], ["Ta", 0.4946, 0.3993, 0.6717], ["O", 0.5059, 0.9639, 0.6956], ["O", 0.6407, 0.1064, 0.7391], ["O", 0.7566, 0.7555, 0.474], ["Ga", 0.8901, 0.8482, 0.4949], ["O", 0.698, 0.9349, 0.8024], ["O", 0.2529, 0.4953, 0.522], ["Ga", 0.7775, 0.0088, 0.5696], ["O", 0.5264, 0.3619, 0.8661], ["O", 0.0384, 0.8071, 0.5162], ["O", 0.9968, 0.0529, 0.6802], ["O", 0.1113, 0.1172, 0.4383], ["O", 0.4567, 0.9727, 0.7863], ["O", 0.1356, 0.9339, 0.7449], ["Ga", 0.61, 0.1578, 0.5], ["O", 0.6833, 0.4103, 0.6719]]}, "structure_after_r2scan": {"lattice_angstrom": [[10.88, 0.0, 0.0], [0.0, 10.88, 0.0], [0.0, 0.0, 32.139]], "sites_fractional": [["Si", 0.0049, 0.0241, 0.4202], ["Si", 0.216, 0.2187, 0.4213], ["Si", 0.9783, 0.4908, 0.4286], ["Si", 0.2697, 0.7755, 0.4214], ["Si", 0.4686, 0.9881, 0.4242], ["Si", 0.776, 0.2782, 0.4254], ["Si", 0.5048, 0.5216, 0.4208], ["Si", 0.713, 0.7208, 0.423], ["Si", 0.1209, 0.3814, 0.3848], ["Si", 0.3661, 0.1227, 0.3796], ["Si", 0.1182, 0.8769, 0.382], ["Si", 0.372, 0.6328, 0.3786], ["Si", 0.622, 0.3747, 0.384], ["Si", 0.8718, 0.1374, 0.3793], ["Si", 0.6193, 0.8798, 0.3843], ["Si", 0.8705, 0.6254, 0.3836], ["Si", 0.0027, 0.2557, 0.3382], ["Si", 0.2448, 0.9965, 0.3376], ["Si", 0.9969, 0.7488, 0.3397], ["Si", 0.248, 0.4995, 0.3395], ["Si", 0.4987, 0.2497, 0.3398], ["Si", 0.7489, 0.0009, 0.34], ["Si", 0.503, 0.7539, 0.338], ["Si", 0.7473, 0.4981, 0.3396], ["Si", 0.125, 0.125, 0.2962], ["Si", 0.375, 0.375, 0.2962], ["Si", 0.125, 0.625, 0.2962], ["Si", 0.375, 0.875, 0.2962], ["Si", 0.625, 0.125, 0.2962], ["Si", 0.875, 0.375, 0.2962], ["Si", 0.625, 0.625, 0.2962], ["Si", 0.875, 0.875, 0.2962], ["Si", 0.0, 0.0, 0.2539], ["Si", 0.25, 0.25, 0.2539], ["Si", 0.0, 0.5, 0.2539], ["Si", 0.25, 0.75, 0.2539], ["Si", 0.5, 0.0, 0.2539], ["Si", 0.75, 0.25, 0.2539], ["Si", 0.5, 0.5, 0.2539], ["Si", 0.75, 0.75, 0.2539], ["Si", 0.125, 0.375, 0.2116], ["Si", 0.375, 0.125, 0.2116], ["Si", 0.125, 0.875, 0.2116], ["Si", 0.375, 0.625, 0.2116], ["Si", 0.625, 0.375, 0.2116], ["Si", 0.875, 0.125, 0.2116], ["Si", 0.625, 0.875, 0.2116], ["Si", 0.875, 0.625, 0.2116], ["Si", 0.0, 0.25, 0.1693], ["Si", 0.25, 0.0, 0.1693], ["Si", 0.0, 0.75, 0.1693], ["Si", 0.25, 0.5, 0.1693], ["Si", 0.5, 0.25, 0.1693], ["Si", 0.75, 0.0, 0.1693], ["Si", 0.5, 0.75, 0.1693], ["Si", 0.75, 0.5, 0.1693], ["Si", 0.125, 0.125, 0.1269], ["Si", 0.375, 0.375, 0.1269], ["Si", 0.125, 0.625, 0.1269], ["Si", 0.375, 0.875, 0.1269], ["Si", 0.625, 0.125, 0.1269], ["Si", 0.875, 0.375, 0.1269], ["Si", 0.625, 0.625, 0.1269], ["Si", 0.875, 0.875, 0.1269], ["Si", 0.0015, 0.9943, 0.0858], ["Si", 0.253, 0.2498, 0.0833], ["Si", 0.9998, 0.5003, 0.0825], ["Si", 0.2556, 0.7462, 0.0841], ["Si", 0.5018, 0.9958, 0.0842], ["Si", 0.7533, 0.2492, 0.0849], ["Si", 0.5021, 0.4952, 0.0839], ["Si", 0.7577, 0.747, 0.0835], ["Si", 0.1243, 0.3727, 0.0402], ["Si", 0.3786, 0.1209, 0.0408], ["Si", 0.1286, 0.8729, 0.0433], ["Si", 0.3826, 0.6217, 0.0405], ["Si", 0.6316, 0.373, 0.041], ["Si", 0.8764, 0.118, 0.0447], ["Si", 0.6306, 0.8704, 0.0427], ["Si", 0.8822, 0.6285, 0.0362], ["Si", 0.0187, 0.2165, 0.0025], ["Si", 0.2303, 0.0151, 0.0014], ["Si", 0.0387, 0.7357, 0.9952], ["Si", 0.2342, 0.5184, 0.0003], ["Si", 0.5326, 0.219, 0.0017], ["Si", 0.7381, 0.0125, 0.0015], ["Si", 0.5322, 0.7259, 0.0002], ["Si", 0.7349, 0.5162, 0.9975], ["O", 0.0269, 0.553, 0.4725], ["O", 0.8319, 0.4421, 0.8684], ["O", 0.2743, 0.2653, 0.4664], ["Ga", 0.0798, 0.9125, 0.5581], ["O", 0.9375, 0.4882, 0.7834], ["O", 0.9565, 0.0254, 0.5736], ["O", 0.436, 0.2961, 0.7859], ["O", 0.0855, 0.2071, 0.7603], ["Ta", 0.3956, 0.0199, 0.8408], ["O", 0.4292, 0.4722, 0.4616], ["O", 0.9117, 0.526, 0.6331], ["O", 0.8867, 0.28, 0.6415], ["Ga", 0.2781, 0.6654, 0.8421], ["O", 0.7994, 0.9543, 0.9601], ["Ta", 0.939, 0.1182, 0.6313], ["O", 0.2183, 0.7015, 0.4618], ["O", 0.721, 0.2976, 0.7928], ["O", 0.1391, 0.6273, 0.9853], ["O", 0.4957, 0.5059, 0.6257], ["O", 0.2089, 0.2534, 0.8912], ["O", 0.3003, 0.8225, 0.6861], ["O", 0.9713, 0.2242, 0.8743], ["O", 0.3666, 0.8817, 0.4367], ["O", 0.7182, 0.8584, 0.7209], ["O", 0.306, 0.274, 0.5575], ["Ta", 0.2014, 0.7836, 0.7421], ["O", 0.7237, 0.2429, 0.9058], ["Ga", 0.4102, 0.7807, 0.5455], ["O", 0.1284, 0.1212, 0.9892], ["O", 0.8844, 0.7652, 0.6426], ["O", 0.3117, 0.1602, 0.7206], ["Ga", 0.8034, 0.4377, 0.8145], ["O", 0.2794, 0.4583, 0.9548], ["O", 0.5619, 0.6564, 0.8925], ["O", 0.5066, 0.8644, 0.5113], ["O", 0.2215, 0.5165, 0.8599], ["O", 0.872, 0.3064, 0.7263], ["O", 0.8539, 0.8856, 0.8711], ["Ta", 0.0151, 0.6647, 0.6201], ["Ga", 0.1894, 0.8832, 0.9167], ["O", 0.5641, 0.6738, 0.5559], ["Ga", 0.648, 0.7842, 0.5194], ["O", 0.6581, 0.0941, 0.5465], ["O", 0.5213, 0.4762, 0.7322], ["Ga", 0.7825, 0.1867, 0.7534], ["O", 0.2823, 0.7469, 0.894], ["O", 0.8764, 0.3848, 0.439], ["O", 0.0273, 0.8004, 0.9472], ["Ta", 0.1442, 0.6349, 0.5112], ["O", 0.4711, 0.8939, 0.8673], ["Ga", 0.4124, 0.1037, 0.6792], ["O", 0.6503, 0.5166, 0.8058], ["O", 0.1151, 0.8399, 0.6104], ["Ta", 0.1005, 0.116, 0.8637], ["O", 0.6003, 0.7262, 0.6592], ["Ga", 0.5502, 0.558, 0.8504], ["O", 0.7359, 0.214, 0.4677], ["O", 0.945, 0.2492, 0.9598], ["Ta", 0.2499, 0.1415, 0.5867], ["Ga", 0.4734, 0.8077, 0.6876], ["O", 0.5092, 0.2922, 0.5127], ["O", 0.7871, 0.8584, 0.5416], ["Ta", 0.3607, 0.364, 0.5026], ["O", 0.2019, 0.3998, 0.7639], ["Ga", 0.9147, 0.9142, 0.9237], ["O", 0.3234, 0.0404, 0.6321], ["Ga", 0.92, 0.6385, 0.7548], ["O", 0.2261, 0.7632, 0.7993], ["Ga", 0.5326, 0.6616, 0.6109], ["O", 0.2911, 0.6211, 0.73], ["O", 0.9206, 0.9733, 0.4582], ["Ta", 0.8568, 0.4207, 0.6758], ["Ga", 0.1975, 0.5159, 0.6946], ["O", 0.4787, 0.8011, 0.9612], ["Ga", 0.0302, 0.3671, 0.7516], ["O", 0.7892, 0.45, 0.9549], ["O", 0.4084, 0.7901, 0.6072], ["O", 0.4867, 0.271, 0.9549], ["O", 0.1038, 0.1824, 0.6102], ["O", 0.6305, 0.6188, 0.985], ["Ga", 0.7645, 0.7432, 0.6818], ["O", 0.8781, 0.0503, 0.7649], ["O", 0.0548, 0.0053, 0.9089], ["Ta", 0.5574, 0.2635, 0.9019], ["O", 0.4932, 0.2397, 0.6601], ["O", 0.4891, 0.1435, 0.8672], ["Ga", 0.5758, 0.3798, 0.778], ["O", 0.2453, 0.9862, 0.871], ["O", 0.0323, 0.4421, 0.9179], ["O", 0.6077, 0.6215, 0.4376], ["O", 0.2137, 0.0167, 0.5509], ["O", 0.0609, 0.699, 0.7308], ["O", 0.4951, 0.7686, 0.7435], ["Ta", 0.6017, 0.9497, 0.7521], ["Ga", 0.4402, 0.6125, 0.7574], ["Ta", 0.2775, 0.2451, 0.7693], ["O", 0.2526, 0.7437, 0.5423], ["O", 0.2745, 0.9481, 0.9591], ["O", 0.6346, 0.1159, 0.9869], ["O", 0.0185, 0.0124, 0.8251], ["Ga", 0.27, 0.8615, 0.631], ["O", 0.8967, 0.767, 0.7914], ["Ga", 0.0292, 0.0641, 0.7379], ["O", 0.5156, 0.0686, 0.4623], ["Ta", 0.8668, 0.9181, 0.8148], ["O", 0.1512, 0.6183, 0.6507], ["O", 0.0397, 0.4479, 0.701], ["Ta", 0.1932, 0.4172, 0.9056], ["Ta", 0.8748, 0.3471, 0.9157], ["O", 0.2489, 0.1439, 0.818], ["O", 0.7857, 0.0447, 0.6252], ["O", 0.4207, 0.6051, 0.8147], ["O", 0.0404, 0.6237, 0.5646], ["Ga", 0.4558, 0.7729, 0.9075], ["O", 0.3273, 0.4182, 0.6812], ["O", 0.8188, 0.6006, 0.7108], ["Ta", 0.4972, 0.4063, 0.6724], ["O", 0.5036, 0.9719, 0.6957], ["O", 0.6383, 0.114, 0.74], ["O", 0.7576, 0.7573, 0.4723], ["Ga", 0.8889, 0.8515, 0.4932], ["O", 0.6956, 0.9415, 0.8028], ["O", 0.2487, 0.4993, 0.5204], ["Ga", 0.7786, 0.0104, 0.5685], ["O", 0.5211, 0.4029, 0.8736], ["O", 0.0372, 0.8107, 0.5152], ["O", 0.9922, 0.0647, 0.682], ["O", 0.1125, 0.1194, 0.437], ["O", 0.4481, 0.9868, 0.786], ["O", 0.1395, 0.9418, 0.7427], ["Ga", 0.6082, 0.1588, 0.4981], ["O", 0.6863, 0.4132, 0.6744]]}, "definitions": "The barrier for holes is the channel's valence edge less the insulator's, and that for electrons is the insulator's conduction edge less the channel's. By our own rule, the glass's valence edge passes over one filled level for every 20 anions, which in oxides usually puts it 0.2 to 0.7 eV under the highest, and with nitrogen can put it further. Its conduction edge passes over up to as many empty levels that are spread over fewer than ten atoms.", "run_times": ["r²SCAN and HSE06 on the channel's crystal in our DFT code (8 atoms): 26 s on 16 vCPUs (Intel Xeon).", "melt, quench and vibrations of the glass with PET-MAD, 6 runs (110 atoms): 1,133 to 1,298 s each on 4 vCPUs (Intel Xeon).", "r²SCAN relaxation of the glass in our DFT code, 6 runs (110 atoms): 248 to 396 s each on 16 vCPUs (AMD EPYC, Intel Xeon).", "levels of the glass in our DFT code, once with HSE06 and twice with dielectric-dependent PBE0, 6 runs (110 atoms): 344 to 570 s each on 16 vCPUs (AMD EPYC).", "melt and quench of the insulator on the channel with PET-MAD, 10 runs (220 atoms): 1,293 to 3,387 s each on 16 vCPUs (AMD EPYC).", "r²SCAN relaxation of the stack in our DFT code, 10 runs (220 atoms): 102 to 489 s each on 16 vCPUs (AMD EPYC, Intel Xeon)."]}